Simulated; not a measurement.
{"formula": "Ti2VNi9", "space_group": "P4/mmm", "property": "magnetocrystalline anisotropy and orbital moments", "method": {"name": "r²SCAN with spin–orbit coupling, in the projected form, by second variation, summed by tetrahedra", "program": "dft", "known_error": "On 20 ferromagnetic metals in our tests, given their measured structures and orders, it had the measured easy direction for 16 and the anisotropy constant within a factor of two for 10, but another order can reverse its sign. r²SCAN has no unique form for spins that can tilt. On 60 random magnets with small cells, in the DFT code but with smearing, older PAW data and coarser k-meshes, the spin–orbit part in its multicollinear form, which we trust less, differed from the projected form's by a median of 21%, and had the other sign for 6. In the projected form, second variation came within 10% of self-consistent runs for 56 of the 58 of those that had both."}, "notes": ["The anisotropy is for 0 K, and includes the dipolar energy. We haven't tested the orbital moments against measurements.", "An element's sites are numbered as they come in the structure.", "The remaining notes are on the crystal's structure and ground state.", "r²SCAN can give a metal moments that are too large, or that the real one lacks, and can choose the wrong order."], "caution": "Some of these results are doubtful; see the notes after them.", "values": {"anisotropy_constant_MJ_per_m3": -0.015, "anisotropy_energy_meV_per_magnetic_atom": -0.013, "easy_plane_at_right_angles_to": "c", "direction_is_clear_of_the_k_point_error": false, "spin_magnetisation_T": 0.11, "orbital_moments_μB": {"spins along c": {"V": -0.018, "Ni1": 0.015}, "spins along a": {"V": -0.013, "Ni1": 0.013}}}, "structure": {"cell": {"a": 3.555, "c": 10.709}, "sites": [["Ti", "2g", 0, 0, 0.3322], ["V", "1a", 0, 0, 0], ["Ni", "1c", 0.5, 0.5, 0], ["Ni", "2e", 0, 0.5, 0.5], ["Ni", "2h", 0.5, 0.5, 0.3326], ["Ni", "4i", 0, 0.5, 0.1655]], "relaxed_in": "r²SCAN", "starting_structure": "a calculated one from the Alexandria database"}, "ground_state": {"method": "r²SCAN", "program": "dft", "energy_above_hull_meV_per_atom": 40, "magnetic_order": "ferromagnetic", "kind_of_order_is_decided_in_this_method": false}, "notes_on_the_results": {"notes": ["Spin–orbit coupling is added to the collinear state by second variation. In r²SCAN the spin moments within atomic spheres are V 1.11, Ni1 −0.14, Ni4 0.05 μB.", "The spins come out lying in the plane at right angles to c. Along c they cost 0.0129 meV per magnetic atom more, so K = −0.0153 MJ/m³, to within about 0.0095 from the k-points and how they are summed. K is too near its error, so which direction is easier isn't settled.", "In meV per magnetic atom, the energy along a less that along c is made of −0.0142 from spin–orbit coupling in second variation with smearing, +0.0063 from removing the smearing and −0.0050 from the dipolar fields between the atoms (without a sample's shape). Half the change in each element's spin–orbit energy is Ti −0.0019, V +0.0182, Ni −0.0295. That splits what two elements cause together equally between them, and would add up to the first part if second order were exact.", "Orbital moments are means over a site's atoms, projected on orthogonalised (Löwdin) atomic orbitals, in second variation, and positive where parallel to the atom's spin.", "The anisotropy field 2|K|/M would be 0.345 T, but no field, magnetic hardness or energy product is given as a value, since K's sign isn't settled.", "The elements' parts nearly cancel, so second variation may be far off a self-consistent result.", "The dipolar part is summed over the spin density of the run without spin–orbit coupling. It leaves out each atom's field on itself, taking an atom to be all the points that lie nearest to it. With touching spheres as the atoms, it would be −0.0047 meV per magnetic atom, in place of −0.0050.", "In its projected form, r²SCAN sees the spin density only along the direction that is being tested, so a tilt of the spins away from that direction has no exchange field.", "The finest k-mesh has 2,304 points. The directions' energies are summed on it by tetrahedra, which have no smearing but converge more slowly with the k-mesh. The density, the spin and orbital moments and the elements' shares have a Gaussian smearing of 0.1 eV. The PAW data and the cutoff, of 528 eV, are the defaults of the DFT code.", "The remaining notes are on the crystal's structure and ground state.", "Another structure of this formula, one from the Materials Project in space group P-6m2, lies 21 meV per atom below the crystal.", "The magnetic order is undecided, since the lowest states are too close to rank with confidence."]}, "run_times": {"this_property": ["r²SCAN single point (12 atoms, 288 k-points, spin-polarised): 28 s on 4 vCPUs (Intel Xeon).", "NumPy and SciPy, dipolar sum over the spin density: 6 s on 4 vCPUs (Intel Xeon).", "r²SCAN single point with force-theorem magnetic anisotropy, continued from the converged state (12 atoms, 288 k-points, 2,304-point k-mesh for the non-self-consistent bands, spin-polarised): 3.5 min on 4 vCPUs (Intel Xeon).", "Together these used 16 vCPU-minutes."]}}